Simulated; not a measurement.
{"formula": "Ti3GeO8", "space_group": "C222", "property": "point defect", "of": {"defect": "O vacancy", "site": ["O", "4h", 0, 0.301, 0.5]}, "method": {"name": "r²SCAN supercell at one k-point, searched from several starting structures in PBEsol, corrected for its size, and set against HSE06's band edges", "program": "VASP 6.6.1, with our DFT code for the band edges and the permittivity, and pydefect 0.10.1 for the correction", "known_error": "Seven anion vacancies' levels were 0.6 eV from measured ones on average; formation energies were 0.5 eV off for Schottky and Frenkel pairs, nearly all in halides, and a like calculation of neutral oxygen vacancies was 0.8 eV off."}, "notes": ["The remaining notes are on the crystal's structure and ground state.", "The gap in r²SCAN is typically 20 to 30% too narrow, by our tests."], "caution": "Some of these results are doubtful; see the notes after them.", "structure": {"cell": {"a": 5.296, "b": 9.565, "c": 5.297}, "sites": [["Ti", "2a", 0, 0, 0], ["Ti", "4k", 0.25, 0.25, 0.7498], ["Ge", "2c", 0.5, 0, 0.5], ["O", "4g", 0, 0.2047, 0], ["O", "4h", 0, 0.301, 0.5], ["O", "8l", 0.2472, 0.4593, 0.7456]], "relaxed_in": "r²SCAN", "starting_structure": "a calculated one from the Alexandria database"}, "values": {"host_band_gap_eV": 3.96, "stable_charges": [2, 0], "further_charges_may_be_stable": true, "transition_levels": [{"charges": "+2/0", "above_valence_band_eV": 3.73, "below_conduction_band_eV": 0.24}], "formation_energy_with_fermi_level_at_valence_band_top_eV": {"+2": -4.89, "0": 2.56}, "formation_energy_with_fermi_level_in_mid_gap_eV": -0.92, "growth_for_these_energies": {"favours_the_defect": "most", "chemical_potentials_from_elements_at_0_K_eV": {"O": -2.73}, "in_equilibrium_with": ["the phases into which the crystal would decompose, in its place", "elemental Ge", "solid GeO₂ from the Materials Project"]}, "opposite_growth": {"chemical_potentials_from_elements_at_0_K_eV": {"O": -1.1}, "in_equilibrium_with": ["the phases into which the crystal would decompose, in its place", "O₂ gas at 1000 K and 1 bar"], "adds_to_formation_energy_eV": 1.63}}, "ground_state": {"method": "r²SCAN", "program": "our DFT code", "energy_above_hull_meV_per_atom": 30, "magnetic_order": "none"}, "notes_on_the_results": {"notes": ["Charges from +2 to 0 were calculated, in a supercell of 72 atoms whose images lie 9.6 Å apart. There, at one mean-value k-point, away from Γ, VASP relaxed eight defect structures with PBEsol, and then, with r²SCAN, the best at each charge that the defect held. A relaxation stops, often at its first step in the second functional, once it is predicted to gain under 4 meV more in the first or 8 meV in the second, and that gain is counted. One that runs out of steps may have up to 50 meV left. The size correction (after Kumagai and Oba) uses a static permittivity of 21 to 34 by axis. Of three sites it is on the one that is lowest at a charge of +2, by 0.15 and 0.79 eV in PBEsol. Its other charges were started only there, and on another site its levels may differ.", "Aligned by the mean electrostatic potential, HSE06's valence-band top lies 0.69 eV below r²SCAN's, and its conduction-band bottom 0.50 eV above r²SCAN's, whose gap is 2.77 eV with the supercell's settings. Unless it is said below, a deep level stays put while those edges move, so its depth changes by that edge's shift.", "The level (+2/0) takes more than one electron at once (negative U), and there the charge +1 lies 0.10 eV higher with its electron self-trapped (and its self-interaction taken out).", "At a charge of +2, its nearest Ge (at first 1.90 Å away) moves about 0.2 Å outwards, and its 2 nearest Ti (at first 1.93 Å away) move about 0.25 Å outwards. At a charge of 0, its nearest Ge (at first 1.90 Å away) moves about 0.25 Å inwards, and its 2 nearest Ti (at first 1.93 Å away) move about 0.1 Å outwards.", "These energies put the crystal 30 meV per atom above its competing phases of other formulas, which is within the functional's error, so it is taken as level with them, which narrows the chemical potentials' range or fixes them.", "No run was made at a negative charge, since the search stops where PBEsol shows no level of the defect's own for more electrons, so such a state isn't ruled out.", "These further numbers aren't settled. The distortion that traps the electron costs 0.65 eV, so that its light would peak at 3.17 eV.", "With the Fermi level at the valence-band top, the formation energy is −1.06 eV at a charge of +1. By these runs that charge is never stable.", "O₂ is taken as no richer than at 1000 K and 1 bar, and all else is at 0 K. With the Fermi level less than 2.44 eV above the valence-band top its energy is below zero, so it would form until it had pushed the Fermi level back.", "The level (+2/0) lies inside r²SCAN's own conduction band, and would leave the gap if it moved with that edge to HSE06's. In such a compound of Ti, HSE06's gap may be too wide as well as too narrow, and the levels' depths err with it. The edges' error also passes into the formation energies of charged states, and of those with a shallow or localised carrier."]}, "run_times": {"this_property": ["Our DFT code, r²SCAN single point (12 atoms, 72 k-points): 13 s on 4 vCPUs (Intel Xeon Platinum 8259CL).", "Our DFT code, HSE06 single point with band energies (12 atoms, 90 k-points, bands at 4 k-points): 68 s on 16 vCPUs (AMD EPYC).", "Our DFT code, r²SCAN single point with band energies (12 atoms, 162 k-points, bands at 4 k-points): 10 s on 4 vCPUs (AMD EPYC 9R45).", "Our DFT code, r²SCAN DFPT Γ-point phonons, permittivity and Born charges with their ground state (12 atoms, 5×5×5 k-mesh, further k-points of its own for the field's response): 3.0 min on 4 vCPUs (Intel Xeon Platinum 8488C).", "pydefect, finite-size charge corrections, 10 runs: 2 to 5 s each on 4 vCPUs, summing to 28 s.", "Its runs, timed or not, include those on the perfect crystal, and any on an element, but not those behind its hull of competing phases."]}}